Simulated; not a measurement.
{"formula": "Ag(PF6)2", "space_group": "P-1", "property": "one free layer's structure and bands, and the energy to peel it off the crystal", "method": {"name": "r²SCAN+rVV10, with HSE06 for the gap that is marked so", "program": "dft", "known_error": "Layers with moments or a Hubbard U are all but untested against measurement, and in our tests of r²SCAN+rVV10 on others its exfoliation energies lay within the wide scatter of measurements for three crystals and 35% under the one measurement for a fourth, the gaps of 11 monolayers were on average a fifth narrower than tunnelling spectra give on a substrate (which itself narrows them), and the ionisation energies of three dichalcogenides were within 0.15 eV of the usual values on a substrate, so that with the narrow gaps their affinities came out 0.4 to 0.6 eV too large, while wide-gap BN's ionisation energy was 1.5 eV too small. Those tests were all without HSE06."}, "notes": ["Here k is in the reciprocal vectors of the layer's cell.", "The layer's values leave out spin–orbit coupling.", "The free layer keeps the order of spins that it has within the crystal, and no other was tried.", "The shortest contact between the crystal's layers is F–F.", "The layer was relaxed with about 14 Å of vacuum between its images, keeping its symmetry, and wasn't tested for distortions or unstable vibrations. Its cell is converged to about 0.3% by its stress, with any steps made between relaxations in fixed cells.", "The space group and the ground state are the bulk crystal's, as are the sizes of the errors in the later notes, though their warnings about the method hold for the layer too.", "The remaining notes are on the crystal's structure and ground state.", "Without a U, the gap in r²SCAN+rVV10 of a compound with moments on an open d shell can be several times too narrow.", "r²SCAN+rVV10 can choose the wrong magnetic order, or give one to a crystal that really has none."], "caution": "Some of these results are doubtful; see the notes after them.", "structure": {"free_layer": {"layer_group_in_its_standard_setting": "p-1", "cell": {"a": 4.894, "b": 5.021, "gamma": 113.72}, "columns": ["element", "x", "y", "height_Å", "moment_within_its_sphere_μB"], "atoms": [["Ag", 0.0, 0.0, 0.0, 0.6], ["P", 0.7221, 0.398, -2.09, 0.0], ["P", 0.2778, 0.602, 2.09, 0.0], ["F", 0.6706, 0.5446, -3.374, 0.0], ["F", 0.7694, 0.1424, -2.799, 0.0], ["F", 0.0678, 0.5956, -2.022, 0.0], ["F", 0.3715, 0.2089, -1.887, 0.01], ["F", 0.669, 0.6537, -1.108, 0.09], ["F", 0.7615, 0.2536, -0.548, 0.08], ["F", 0.2385, 0.7464, 0.548, 0.08], ["F", 0.3311, 0.3463, 1.108, 0.09], ["F", 0.6285, 0.7912, 1.887, 0.01], ["F", 0.9322, 0.4044, 2.022, 0.0], ["F", 0.2306, 0.8576, 2.799, 0.0], ["F", 0.3294, 0.4554, 3.374, 0.0]], "relaxed_in": "r²SCAN+rVV10"}, "bulk_crystal": {"cell": {"a": 4.921, "b": 4.998, "c": 8.105, "alpha": 75.05, "beta": 88.1, "gamma": 67.13}, "sites": [["Ag", "1a", 0, 0, 0], ["P", "2i", 0.2488, 0.5224, 0.735], ["F", "2i", 0.0923, 0.285, 0.2617], ["F", "2i", 0.1933, 0.3042, 0.6453], ["F", "2i", 0.2272, 0.2902, 0.9327], ["F", "2i", 0.2858, 0.7424, 0.5701], ["F", "2i", 0.314, 0.7239, 0.8593], ["F", "2i", 0.4019, 0.6772, 0.2344]], "relaxed_in": "r²SCAN+rVV10", "starting_structure": "a guess, made by putting other elements into another crystal's structure, and relaxing or resizing it with learned potentials"}}, "values": {"exfoliation_energy_meV_per_Å2": 13.5, "exfoliation_energy_meV_per_atom": 20, "layer_band_gap_eV": 1.15, "layer_gap_is_direct": null, "layer_least_direct_gap_within_one_spin_eV": 1.21, "layer_least_direct_gap_at": "a point near k = (0.59, −0.34)", "layer_band_gap_hse06_eV": 2.93, "layer_ionisation_energy_eV": 10.37, "layer_electron_affinity_eV": 9.22, "layer_magnetic_order": "ferromagnetic", "layer_net_moment_μB_per_formula_unit": 1.0, "layer_thickness_between_outermost_nuclei_Å": 6.75, "layer_strain_when_freed_percent": {"least": -1.3, "greatest": 0.6}, "layer_spacing_in_the_crystal_Å": 7.81, "shortest_contact_between_layers_Å": 2.83}, "ground_state": {"method": "r²SCAN+rVV10", "program": "dft", "energy_above_hull_meV_per_atom": 18, "magnetic_order": "ferromagnetic", "kind_of_order_is_decided_in_this_method": false}, "notes_on_the_results": {"notes": ["The layer's gap comes out indirect, with its valence top at k = (0.5, 0) and its conduction bottom at k = (0.5, −0.5), but by under 0.1 eV, too little for the method to settle.", "In HSE06, by the DFT code, at the same positions and without spin–orbit coupling, the layer's gap is 2.93 eV. The crystal's gap in HSE06 is 2.92 eV.", "The remaining notes are on the crystal's structure and ground state.", "The magnetic order is undecided, since the lowest states are too close to rank with confidence."]}, "run_times": {"this_property": ["r²SCAN+rVV10 single point, 10 runs (15 atoms, spin-polarised): from 8 s (100 k-points) to 15 s (25 k-points, cell with vacuum) on 16 vCPUs (AMD EPYC), summing to 1.7 min.", "r²SCAN+rVV10 relaxation in a fixed cell, 8 runs (15 atoms, 25 k-points, spin-polarised, cell with vacuum): from 14 s (6 steps) to 21 s (7 steps) on 16 vCPUs (AMD EPYC), summing to 2.4 min.", "r²SCAN+rVV10 single point with band energies, 2 runs (15 atoms, 25 k-points, spin-polarised, cell with vacuum): 22 s (bands at 58 k-points) and 33 s (bands at 95 k-points) on 16 vCPUs (AMD EPYC).", "HSE06 single point with band energies, 2 runs (15 atoms, spin-polarised): 45 s (60 k-points, bands at 3 k-points) and 53 s (20 k-points, bands at 4 k-points, cell with vacuum) on 16 vCPUs (AMD EPYC).", "Together these used 1.8 vCPU-hours."]}}